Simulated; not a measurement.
{"formula": "TlAlO2", "space_group": "R32", "property": "refractive index and optical absorption", "method": {"name": "r²SCAN by independent particles, moved to HSE06's gap, without excitons, local fields, phonons or spin–orbit coupling", "program": "dft", "known_error": "In our tests on 54 crystals with direct gaps over 1.2 eV, it missed the refractive index measured below the gap by 3% on average, while Abbe numbers were about a quarter too high, and absorption near the edge was often only half the measured."}, "notes": ["If p, d or f levels of Tl form a band edge, spin–orbit coupling mixes them, which can shrink the spread between polarisations.", "The onsets share the error of HSE06's gap. In our tests on 56 compounds of Tl, Pb or Bi, HSE06 without spin–orbit coupling missed the measured gap by 0.5 eV on average, and was usually too wide.", "Coordinates of k are in the reciprocal axes of the conventional cell.", "The remaining notes are on the crystal's structure and ground state.", "The gap in r²SCAN is typically 20 to 30% too narrow, by our tests.", "With spin–orbit coupling a gap in r²SCAN is usually too narrow, so it needn't be nearer the real one than the gap without."], "caution": "Some of these results are doubtful; see the notes after them.", "structure": {"cell": {"a": 5.416, "c": 14.033}, "sites": [["Tl", "6c", 0, 0, 0.3765], ["Al", "6c", 0, 0, 0.1252], ["O", "3a", 0, 0, 0], ["O", "9e", 0.6084, 0, 0.5]], "relaxed_in": "r²SCAN", "starting_structure": "a calculated one from the Alexandria database"}, "values": {"refractive_index_at_long_wavelengths": 2.2, "electronic_permittivity": 4.86, "refractive_index_at_589_nm": 2.31, "refractive_index_at_589_nm_by_polarisation": {"across c": 2.34, "along c": 2.24}, "birefringence_at_long_wavelengths": 0.076, "birefringence_at_589_nm": 0.102, "abbe_number": 15, "onset_of_direct_absorption_at_1_per_μm_eV": 3.76, "onset_above_band_gap_eV": 0.36, "onset_of_direct_absorption_at_10_per_μm_eV": 4.09, "direct_absorption_at_589_nm_per_μm": 0, "efficiency_of_an_ideal_solar_cell_0.5_μm_thick_by_direct_absorption_percent": 0.3}, "ground_state": {"method": "r²SCAN", "program": "dft", "energy_above_hull_meV_per_atom": 0, "magnetic_order": "none"}, "notes_on_the_results": {"notes": ["Every transition is moved up by 0.47 eV, which makes the least direct gap 3.76 eV, as in HSE06. The band gap in HSE06 is 3.40 eV, and without phonons nothing is absorbed between the two.", "The transition across r²SCAN's least direct gap, at a point near k = (0.14, 0, 1.48), is allowed: its Kane energy 2|p|²/m is 1.24 eV, as a mean over polarisations (1.9 across c and 0.00 along c).", "Some polarisation reaches 1 per μm at 3.76 eV, and at 4.02 eV all of them do, a spread of 0.25 eV. By axis, it is first reached at 3.76 eV across c and 4.02 eV along c.", "Up to 11 eV, the mean ε₂, smoothed by 0.1 eV, has peaks of 7.7 at 4.9 eV, 5.6 at 6.7 eV and 3.2 at 8.9 eV.", "Spin–orbit coupling, which is left out, narrows the least direct gap by 0.26 eV, and may move the onsets by as much."]}, "run_times": {"this_property": ["HSE06 single point with band energies (8 atoms, 108 k-points, bands at 5 k-points): 16 s on 16 vCPUs (Intel Xeon).", "r²SCAN single point with independent-particle optics (8 atoms, 5×5×5 k-mesh, 54 bands, k·p interpolation between the k-points): 28 s on 4 vCPUs (Intel Xeon).", "r²SCAN single point with independent-particle optics (8 atoms, 5×5×5 k-mesh, 1 k-point for the optics, 14 empty bands): 10 s on 4 vCPUs (Intel Xeon).", "Together these used 6.8 vCPU-minutes."]}}